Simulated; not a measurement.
{"formula": "Te2O5", "space_group": "P2_1", "property": "point defect", "of": {"defect": "Cl on O's site", "site": ["O", "2a", 0.1223, 0.3467, 0.4885]}, "method": {"name": "r²SCAN supercell at one k-point, searched from several starting structures in PBEsol, corrected for its size, and set against HSE06's band edges", "program": "VASP 6.6.1, with our DFT code for the band edges and the permittivity, and pydefect 0.10.1 for the correction", "known_error": "Twenty donors' levels were 0.15 eV from measured ones on average, but the seven deeper than 0.1 eV were 0.4 off and the worst 1.4; formation energies were 0.5 eV off for Schottky and Frenkel pairs, nearly all in halides, and a like calculation of neutral oxygen vacancies was 0.8 eV off."}, "notes": ["Charges from +1 to −1 were calculated, in a supercell of 56 atoms whose images lie 9.5 Å apart. There, at one mean-value k-point, away from Γ, VASP relaxed eleven defect structures with PBEsol, and then, with r²SCAN, the best at each charge that the defect held. A relaxation stops, often at its first step in the second functional, once it is predicted to gain under 4 meV more in the first or 8 meV in the second, and that gain is counted. One that runs out of steps may have up to 50 meV left. The size correction (after Kumagai and Oba) uses a static permittivity of 8.6 to 18.9 by axis. Of three sites it is on the one that is lowest at a charge of +1, by 1.16 and 1.63 eV in PBEsol. Its other charges were started only there, and on another site its levels may differ. Of the five sites that O has, only three were calculated.", "The remaining notes are on the crystal's structure and ground state.", "The gap in r²SCAN is typically 20 to 30% too narrow, by our tests."], "caution": "Some of these results are doubtful; see the notes after them.", "values": {"host_band_gap_eV": 3.17, "stable_charges": [1, -1], "transition_levels": [{"charges": "+1/-1", "above_valence_band_eV": 2.59, "below_conduction_band_eV": 0.58}], "formation_energy_with_fermi_level_at_valence_band_top_eV": {"+1": -0.22, "-1": 4.96}, "formation_energy_with_fermi_level_in_mid_gap_eV": 1.36, "growth_for_these_energies": {"chemical_potentials_from_elements_at_0_K_eV": {"Cl": -1.2, "O": -0.6}, "in_equilibrium_with": ["Cl₂ gas at 1000 K and 1 bar", "solid Te₄O₉ from the Materials Project"]}}, "structure": {"cell": {"a": 5.411, "b": 4.73, "c": 8.029, "beta": 103.83}, "sites": [["Te", "2a", 0.1378, 0, 0.3785], ["Te", "2a", 0.2562, 0.3866, 0.0106], ["O", "2a", 0.0336, 0.6477, 0.0966], ["O", "2a", 0.1223, 0.3467, 0.4885], ["O", "2a", 0.1676, 0.5798, 0.7932], ["O", "2a", 0.333, 0.2078, 0.2238], ["O", "2a", 0.4692, 0.1464, 0.9085]], "relaxed_in": "r²SCAN", "starting_structure": "a measured one from the Crystallography Open Database"}, "ground_state": {"method": "r²SCAN", "program": "our DFT code", "energy_above_hull_meV_per_atom": 0, "magnetic_order": "none"}, "notes_on_the_results": {"notes": ["Aligned by the mean electrostatic potential, HSE06's valence-band top lies 0.56 eV below r²SCAN's, and its conduction-band bottom 0.25 eV above r²SCAN's, whose gap is 2.36 eV with the supercell's settings. These values leave out spin–orbit coupling, which hardly changes the ground state's gap. Unless it is said below, a deep level stays put while those edges move, so its depth changes by that edge's shift.", "The level (+1/−1) takes more than one electron at once (negative U), and there the charge 0 lies 0.49 eV higher by a hydrogen-like estimate.", "At a charge of +1, it has 2 Te at 2.41 to 2.77 Å and 3 O at 2.76 to 2.93 Å, where O had 2 Te at 1.87 to 2.09 Å and 3 O at 2.64 to 2.74 Å, and lies 0.7 Å off the site. At a charge of −1, it has 1 Te at 2.38 Å and 1 O at 2.81 Å, where O had 2 Te at 1.87 to 2.09 Å and 1 O at 2.72 Å, and lies 1.0 Å off the site, and one O atom has moved 0.7 Å off its site.", "By these energies the crystal can't form from O₂ at 1000 K and 1 bar (−1.10 eV for O), so the growth that needs the least of that gas is taken, whether or not it is the best.", "With the Fermi level less than 0.22 eV above the valence-band top its energy is below zero, so it would form until it had pushed the Fermi level back.", "Only the nearest neighbours are listed, so longer bonds may be left out. HSE06 often makes so wide a gap too narrow, by a few tenths of an eV or, in the widest, by over 2 eV, so levels may lie further from one edge or both than is given, and one just inside the true gap may be missed. The edges' error also passes into the formation energies of charged states, and of those with a shallow or localised carrier."]}, "run_times": {"this_property": ["Our DFT code, r²SCAN single point (14 atoms, 48 k-points): 6 s on 4 vCPUs (AMD EPYC).", "Our DFT code, HSE06 single point with band energies (14 atoms, 48 k-points, bands at 2 k-points): 53 s on 16 vCPUs (AMD EPYC).", "Our DFT code, r²SCAN single point with band energies (14 atoms, 90 k-points, bands at 4 k-points): 9 s on 4 vCPUs (AMD EPYC).", "Our DFT code, r²SCAN DFPT Γ-point phonons, permittivity and Born charges with their ground state (14 atoms, 80 k-points, 80-point k-mesh for the density and further k-points of its own for the field's response): 26 s on 16 vCPUs (AMD EPYC).", "pydefect, finite-size charge corrections, 10 runs: 1 to 2 s each on 4 vCPUs (AMD EPYC), summing to 19 s.", "Its runs, timed or not, include those on the perfect crystal, and any on an element, but not those behind its hull of competing phases."]}}